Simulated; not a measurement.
{"formula": "RbNa2NpO5", "space_group": "Immm", "property": "band gap", "method": {"name": "HSE06, without phonons or spin–orbit coupling, but for the values that name the coupling", "program": "dft", "known_error": "In our three tests on gaps that end in an empty f level, HSE06 without spin–orbit coupling lay 0 to 1.1 eV above the measured optical gap."}, "notes": ["The change that spin–orbit coupling makes to the gap is from HSE06 made self-consistent with it.", "Coordinates of k are in the reciprocal axes of the conventional cell."], "values": {"band_gap_eV": 3.11, "gap_type": "indirect", "valence_top_at": "Γ", "conduction_bottom_at": "zone-boundary point k = (0.5, 0, 0.5)", "least_direct_gap_eV": 3.17, "least_direct_gap_at": "Γ", "band_gap_with_spin_orbit_eV": 2.6, "least_direct_gap_with_spin_orbit_eV": 2.76}, "structure": {"cell": {"a": 4.369, "b": 6.09, "c": 10.736}, "sites": [["Rb", "2a", 0, 0, 0], ["Na", "4j", 0.5, 0, 0.275], ["Np", "2c", 0.5, 0.5, 0], ["O", "2d", 0.5, 0, 0.5], ["O", "8l", 0, 0.2206, 0.3705]], "relaxed_in": "r²SCAN", "starting_structure": "a calculated one from the Alexandria database"}, "ground_state": {"method": "r²SCAN", "program": "dft", "energy_above_hull_meV_per_atom": 35, "band_gap_eV": 1.32, "band_gap_with_spin_orbit_eV": 0.95, "magnetic_order": "none"}, "run_times": {"this_property": ["HSE06 single point with band energies, 2 runs (9 atoms): 24 s (32 k-points, bands at 1 k-point) and 88 s (135 k-points, bands at 7 k-points) on 16 vCPUs (Intel Xeon).", "HSE06+SOC single point with band energies (9 atoms, 32 k-points, bands at 1 k-point): 45 s on 16 vCPUs (AMD EPYC).", "Together these used 42 vCPU-minutes."]}}